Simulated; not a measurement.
{"property": "capture of carriers at a defect's level", "host": "α-quartz SiO₂", "formula": "SiO2", "space_group": "P3_221", "defect": "Ga on a site of Si next to S on a site of O", "symbol": "Ga_Si–S_O", "level": "(+1/0)", "series": ["Capture at the levels of Ga_Si–S_O in α-quartz SiO₂", "Capture at the (+1/0) level of Ga_Si in α-quartz SiO₂, alone and with a neighbouring defect", "Capture at the (+1/0) level of S_O in α-quartz SiO₂, alone and with a neighbouring defect"], "method": "Every value is calculated by DFT, and not measured, in our plane-wave PAW DFT code. Each is under its method's name: the screened hybrid HSE06; DD-r²SCAN, which is r²SCAN with a share of 1/ε∞ = 0.417 of unscreened exact exchange; the middle-range hybrid HISS; or plain r²SCAN, whose gap is too narrow. The cell has 144 sites, on r²SCAN's lattice, with one mean-value k-point and smooth cutoffs centred on 510 eV (HSE06 and HISS) and 540 eV (DD-r²SCAN and r²SCAN). Each charge's start came from a search of many sites, shapes and spins in r²SCAN and HSE06, on an earlier build. HSE06 relaxed those starts. To find two states that a downhill path joins, one charge's structure is then given the other charge and relaxed. Each method relaxed both states at those spins, and followed each along the line through the minima, with closed shells kept unpolarised. Lower electronic states were searched for at both minima's structures, and not at the other points. The points take a looser SCF tolerance than the default, which moved a test's energy by under 0.2 meV. Where the carrier leaves its orbital on the defect, the difference of the two curves is extended as a straight line. Levels have Kumagai and Oba's correction (Phys. Rev. B 89, 195205), and count from that method's own band edges. The ions beyond the cell are added, as a second vibration that a point charge displaces, to the relaxation energies, Huang–Rhys factors, light, barriers and cross-sections. Cross-sections follow Alkauskas, Yan and Van de Walle (Phys. Rev. B 90, 075202), on each method's anharmonic curves. All take HSE06's electron–phonon coupling with the bands within 26 meV of the edge, uncorrected for the cell's charge, and a point charge's Sommerfeld factor at HSE06's harmonic mean mass. That analysis is by our own code. There is no spin–orbit coupling, dispersion term, vibrational entropy or narrowing of the gap by vibrations.", "lab_check": {"result": "This kind missed most of the marks that were set before it was compared with measurements. Only its levels passed. The figures are HSE06's, mostly for Si, Ge and GaN, and no gate oxide or silicon nitride was checked.", "levels": "Passed in HSE06 and DD-r²SCAN, and missed in the other two. 55 of 57 were found, and missed by 0.13 eV on average (10% of the gap), and by up to 0.67. DD-r²SCAN's missed by 0.13, HISS's by 0.18 and r²SCAN's by 0.28. Differences within a host missed by 0.14 eV, which is 90% of their mean size, though those over 0.2 eV had the right sign in 93% of pairs. The only three in oxides (Ga₂O₃ and ZnO) were all about 0.4 eV too shallow (34 to 71% of their depth). HSE06's gaps of GaN and AlN are 8% too narrow, and the other hybrids' 5 to 16% too wide. Oxides' gaps may be further off.", "relaxation_energies": "Missed. 20 were too large by 0.17 eV on average (53% of the measured mean), as an offset and not a factor, and the other hybrids' were larger still. In GaN about 0.07 eV of that comes from how the measured ones are defined. Changes within a host were good to 28%, and those over 0.1 eV had the right sign in 96% of pairs. Ten phonon energies were 37% too low, largely as they leave out the ions beyond the cell.", "light": "Missed. All 16 energies were too low, by 0.45 eV on average (17%; DD-r²SCAN's missed by 12% and HISS's by 11%) and by up to 1.3 in ZnO, though changes over 0.2 eV within a host all had the right sign. Ten widths in GaN were within 11% on average, but their order was unreliable.", "cross_sections": "Missed badly. 30 of 44 got a value. The 16 that release under three times their relaxation energy were off by a median factor of 10, and by up to 10⁵. The other 14 were off by a median factor of about 6,000, and by up to 10¹⁰ or more, nearly all too low, as were all 7 at attractive centres.", "barriers": "Missed. The cross-sections' own had a value for only 11, which missed by 0.02 eV on average, or as much as their size. Of the 16 classical barriers on the curves, 8 were under 0.1 eV, and the rest were 0.12 to 2.3 eV. So a high barrier or a small cross-section here doesn't show that the real capture is slow."}, "known_error": "A random sample, of 69 levels of 25 defects, was repeated in HSE06 in a cell about twice as large, at one k-point. In gaps over 2 eV the levels moved by 0.3% of the gap on average, the relaxation energies by 1.5% of their mean and the barriers by 5% of theirs. In narrower gaps those were 1.3%, 7% and 27%, the last mostly in a few cases. Cross-sections typically moved under twofold, but at worst by over 10⁵ (in Ge). By the later, fuller set of those repeats, about one in nine distances between the minima, and one in seven Huang–Rhys factors, moved by 10% or more. Searching 26 crossings in all coordinates changed their barriers by about 20% of their mean, and lowered 5 by over 0.1 eV. In a small cell, VASP's HSE06 repeated 172 sums of the two relaxation energies to 0.3% of their mean in the wider gaps, and to 0.5% in the narrower. In one more it ended in another electronic state, and was 55% higher. A barrier that rests on an extended curve is rough. Searching 61 defects again, with three times the random moves, found a lower state at 7 of their 183 stable charges (4%).", "definitions": "Q is the mass-weighted distance along the straight line from the higher charge's minimum (x = 0) to the lower's (x = 1). A charge's relaxation energy is its energy at the other's structure above its own minimum. Its phonon energy is from the cell's curvature along Q about that minimum, and its Huang–Rhys factor counts the phonons in its relaxation. A barrier on the curves is the least classical energy at which the two states meet, with the carrier at its band's edge. Tunnelling or a crossing off the line can make a real activation energy far lower, and a repulsive centre's field adds to it. Marcus's is (released − λ)²/4λ, for the mean relaxation energy λ, where the two are within twofold. A capture is inverted if it releases more than the final charge's relaxation energy. Light's energies are vertical ones, between the level and that band's edge. They're given where they lie in the gap and both charges keep the carrier on the defect, and don't show that it glows. A width is at half height, for a Gaussian. It takes one vibration along the line for all those in the cell, and so is narrower than they would give wherever soft and stiff ones both take part. A cross-section is for direct capture by many phonons alone, into one final structure, and is the coefficient over √(3kT/m), with the density-of-states mass. It leaves out capture through excited or hydrogen-like states, other vibrations, Auger capture and light, so a real one can be far larger. The carrier is taken to be in its band, though many oxides trap holes by themselves. A host's atom between the sites, with an empty site beside it, has sometimes just swung aside by about 1 Å, with its bonds whole. A small v is a vacancy.", "notes_with_values_in_HSE06_unless_they_name_another_method": ["Some of these results are doubtful; see the notes after them."], "band_gap_eV": {"HSE06": 7.82, "DD-r²SCAN": 10.58, "HISS": 8.97, "r²SCAN": 6.61}, "level_above_valence_band_eV": {"HSE06": 2.14, "DD-r²SCAN": 3.49, "HISS": 2.71, "r²SCAN": 1.14}, "distance_between_the_minima_u½Å": {"HSE06": 14.23, "DD-r²SCAN": 15.07, "HISS": 14.8, "r²SCAN": 13.74}, "longest_move_of_an_atom_Å": {"HSE06": 1.3, "DD-r²SCAN": 1.34, "HISS": 1.32, "r²SCAN": 1.27}, "part_of_each_relaxation_energy_from_ions_beyond_the_cell_eV": 0.33, "states": [{"charge": 1, "net_spin_μB": 0, "structure_in_HSE06": "One S lies 0.77 Å from a 2-fold site of O, with 1 O at 1.63 Å, 1 Si at 2.25 Å and 1 Ga at 2.34 Å. One Ga lies between the sites, with 3 O at 1.74 to 2.06 Å and 1 S at 2.34 Å. A 4-fold site of Si is empty, 1.42 Å from the S and 1.40 Å from the Ga. Those two atoms are 2.34 Å apart.", "relaxation_energy_eV": {"HSE06": 2.79, "DD-r²SCAN": 3.45, "HISS": 3.3, "r²SCAN": 1.95}, "phonon_energy_meV": {"HSE06": 37, "DD-r²SCAN": 38, "HISS": 38, "r²SCAN": 35}, "Huang_Rhys_factor": {"HSE06": 69.0, "DD-r²SCAN": 84.0, "HISS": 80.0, "r²SCAN": 49.0}}, {"charge": 0, "net_spin_μB": 1, "structure_in_HSE06": "One S lies 0.61 Å from a 2-fold site of O, with 1 Si at 2.13 Å and 1 Ga at 2.34 Å. One Ga lies 0.46 Å from a 4-fold site of Si, with 3 O at 1.76 to 1.80 Å and 1 S at 2.34 Å. Those two atoms are 2.34 Å apart.", "relaxation_energy_eV": {"HSE06": 3.93, "DD-r²SCAN": 4.43, "HISS": 4.3, "r²SCAN": 3.87}, "phonon_energy_meV": {"HSE06": 28, "DD-r²SCAN": 29, "HISS": 29, "r²SCAN": 27}, "Huang_Rhys_factor": {"HSE06": 130.0, "DD-r²SCAN": 140.0, "HISS": 140.0, "r²SCAN": 130.0}}], "electron_capture": {"reaction": "Ga_Si–S_O(+1) + e⁻ → Ga_Si–S_O(0)", "centre": "attractive", "energy_released_eV": {"HSE06": 5.68, "DD-r²SCAN": 7.09, "HISS": 6.26, "r²SCAN": 5.47}, "barrier_rests_on_an_extended_curve_in": "HSE06 and r²SCAN", "barrier_on_the_curves_eV": {"DD-r²SCAN": "not found, as too few points count"}, "Marcus's_barrier_eV": {"HSE06": 0.4, "DD-r²SCAN": 0.63, "HISS": 0.4, "r²SCAN": 0.56}, "emitted_light_eV": {"HSE06": 1.75, "DD-r²SCAN": 2.66, "HISS": 1.96, "r²SCAN": 1.61}, "its_width_at_0_K_eV": {"HSE06": 0.59, "DD-r²SCAN": 0.6, "HISS": 0.6, "r²SCAN": 0.59}, "absorbed_light_that_frees_the_carrier_eV": {"DD-r²SCAN": 10.54}, "doubts_on_the_cross_section": "In HSE06, HISS and r²SCAN the curves cross close to the minimum at which the coupling was taken, where a coupling that is linear in the move vanishes, so the cross-section may be off tenfold or more, mostly by being too small. An attractive centre often captures much faster through its hydrogen-like states.", "direct_multiphonon_cross_section_at_300_K_cm²": {"HSE06": 1e-19, "HISS": 5.2e-21, "r²SCAN": 5.6e-19}, "its_range_among_the_hybrids_in_decades": 1.3, "in_HSE06": {"coupling_eV_per_u½Å": 0.049, "coupling_taken_at": "Ga_Si–S_O(+1)", "Sommerfeld_factor_at_300_K": 25.0, "coefficient_at_300_K_cm³_per_s": 1.7e-12, "cross_section_cm²": {"150 K": 5.2e-20, "450 K": 2.9e-19}, "its_activation_energy_near_300_K_eV": 0.05}}, "hole_capture": {"reaction": "Ga_Si–S_O(0) + h⁺ → Ga_Si–S_O(+1)", "centre": "neutral", "energy_released_eV": {"HSE06": 2.14, "DD-r²SCAN": 3.49, "HISS": 2.71, "r²SCAN": 1.14}, "barrier_on_the_curves_eV": {"DD-r²SCAN": 0.0}, "Marcus's_barrier_eV": {"HSE06": 0.11, "DD-r²SCAN": 0.01, "HISS": 0.08, "r²SCAN": 0.27}, "absorbed_light_that_frees_the_carrier_eV": {"HSE06": 6.08, "DD-r²SCAN": 7.92, "HISS": 7.01, "r²SCAN": 5.0}, "doubts_on_the_cross_section": "A value over 1.0e-14 cm² passes what s-wave scattering allows at 300 K, so it only shows that the capture is very fast.", "direct_multiphonon_cross_section_at_300_K_cm²": {"HSE06": 1.3e-18, "DD-r²SCAN": 3e-14, "HISS": 7e-18, "r²SCAN": 5.4e-22}, "its_range_among_the_hybrids_in_decades": 4.4, "in_HSE06": {"coupling_eV_per_u½Å": 0.0047, "coupling_taken_at": "Ga_Si–S_O(+1)", "Sommerfeld_factor_at_300_K": 1.0, "coefficient_at_300_K_cm³_per_s": 7.2e-12, "cross_section_cm²": {"150 K": 1e-22, "450 K": 2.5e-17}, "its_activation_energy_near_300_K_eV": 0.24}}, "agreement_between_methods": {"the_level_lies": {"in the gap's lower half": "HSE06, DD-r²SCAN, HISS and r²SCAN"}, "the_lower_barrier_on_the_curves_is": {"the hole's": "HSE06, HISS and r²SCAN"}, "the_electron's_capture_is": {"inverted": "HSE06, DD-r²SCAN, HISS and r²SCAN"}, "the_hole's_capture_is": {"not inverted": "HSE06, HISS and r²SCAN", "inverted": "DD-r²SCAN"}, "range_of_λ_among_the_hybrids_as_percent_of_its_mean": 16}, "atoms_in_HSE06": {"orbital_that_takes_the_carrier": "By Löwdin's projections at x = 0.5 and one k-point, which can make like atoms differ, it has 52% on S1 (mostly p) and 32% on O1 (mostly p), and 1% on the half of the atoms that is furthest from the defect.", "bonds_and_near_distances_that_change_most_Å_from_+1_to_0": ["O4–Ga1 2.060 → 3.692", "O1–S1 1.632 → 2.892", "O1–Ga1 2.984 → 1.795", "S1–Si1 2.251 → 2.128", "Si2–O1 1.700 → 1.590", "O4–Si3 1.699 → 1.613"], "columns": "atom | place at x = 0, in Å from the defect's middle | move to x = 1, in Å | moments at x = 0 and 1, in μB | Bader charges likewise", "nearest_atoms": ["S1 | -0.69 -0.94 -0.28 | 0.10 -0.26 -0.51 | 0.00 0.78 | 0.05 -0.65", "Ga1 | 0.78 0.87 -0.23 | -0.79 -0.40 0.95 | 0.00 0.01 | 1.90 1.96", "O1 | -1.01 -0.94 1.32 | -0.02 0.58 0.62 | 0.00 0.04 | -1.39 -1.50", "O2 | 1.72 0.71 1.22 | -0.01 -0.22 -0.10 | 0.00 0.00 | -1.51 -1.51", "O3 | -0.50 2.06 -0.34 | -0.12 -0.19 0.16 | 0.00 0.01 | -1.49 -1.52", "O4 | 2.23 0.98 -1.69 | 0.28 -0.07 -0.26 | 0.00 0.00 | -1.62 -1.68", "Si1 | 0.83 -2.39 -1.10 | 0.23 -0.01 -0.28 | 0.00 0.04 | 3.23 3.25", "Si2 | -2.41 -0.41 2.14 | -0.14 0.26 0.25 | 0.00 0.00 | 3.34 3.34", "Si3 | 3.41 2.10 -1.20 | 0.03 -0.06 -0.08 | 0.00 0.00 | 3.34 3.35", "O5 | -2.12 0.78 3.17 | -0.48 0.24 0.34 | 0.00 0.00 | -1.67 -1.67"]}, "curves_in_HSE06": {"columns": "x | Q in u½Å | the cell's energy in eV above its own minimum, of Ga_Si–S_O(+1) | of Ga_Si–S_O(0). Brackets mark a point that the curve leaves out, as one charge's electrons are changing their state there or before it, and a dash one that wasn't obtained.", "points": ["-0.23 | -3.33 | 2.652 | –", "-0.18 | -2.61 | 1.441 | (6.106)", "-0.13 | -1.83 | 0.630 | (5.116)", "-0.08 | -1.19 | 0.239 | (4.487)", "0.00 | 0.00 | 0.000 | 3.600", "0.10 | 1.42 | 0.226 | 2.889", "0.20 | 2.85 | 0.719 | 2.427", "0.30 | 4.27 | 1.279 | 2.096", "0.40 | 5.69 | 1.780 | 1.812", "0.50 | 7.11 | 2.153 | 1.522", "0.60 | 8.54 | 2.371 | 1.198", "0.70 | 9.96 | 2.448 | 0.836", "0.80 | 11.38 | 2.432 | 0.463", "0.90 | 12.81 | 2.403 | 0.144", "1.00 | 14.23 | 2.453 | 0.000", "1.10 | 15.71 | 2.748 | 0.234", "1.16 | 16.54 | 3.128 | 0.631", "1.23 | 17.52 | 3.883 | 1.438", "1.30 | 18.45 | 5.022 | 2.643"]}, "host_crystal": {"primitive_cell_Å": ["4.9192 0.0000 0.0000", "-2.4596 4.2602 0.0000", "0.0000 0.0000 5.4160"], "supercell_matrix": [[-2, 1, 0], [-2, -3, 0], [2, 1, 2]], "nearest_image_Å": 13, "means_over_directions_in_r²SCAN": {"optical_permittivity": 2.4, "static_permittivity": 4.5, "mean_longitudinal_optical_phonon_meV": 124}, "masses_of_one_band_and_valley_in_HSE06": {"electron": {"density_of_states": 0.49, "harmonic_mean": 0.49}, "hole": {"density_of_states": 4.2, "harmonic_mean": 3.0}}}, "notes_on_the_results": {"notes_with_values_in_HSE06_unless_they_name_another_method": ["In Ga_Si–S_O(+1), Ga has left its site.", "At the other charge's structure Ga_Si–S_O(+1) has a lower electronic state than the one whose values are given: by 0.55 eV in HSE06 (net spin 2 μB), 0.99 eV in DD-r²SCAN (net spin 2 μB), 0.75 eV in HISS (net spin 2 μB) and 0.37 eV in r²SCAN (net spin 2 μB).", "In HSE06, DD-r²SCAN and HISS an atom moves by over 0.6 Å, so one straight vibration describes the change only roughly.", "In r²SCAN a curve has a hump between the minima, so the straight line is a poor path, and its barriers, phonon energies and cross-sections may be far off.", "A level that involves a strongly relaxed state can depend on the cell. "]}, "run_times": ["HSE06 relaxation and search for lower electronic states in our DFT code, 3 runs (144 atoms): 20 to 30 s each on one H100.", "HSE06 in our DFT code: both charges' relaxations, the points of both curves, and the searches for lower electronic states (144 atoms): 283 s on one H100.", "HSE06 relaxation of the perfect supercell, and band edges in the primitive cell, in our DFT code (144 atoms): 15 s on one H200.", "HSE06 electron–phonon couplings with the band edges in our DFT code (144 atoms): 55 s on one H100.", "DD-r²SCAN in our DFT code: both charges' relaxations, the points of both curves, and the searches for lower electronic states (144 atoms): 283 s on one H100.", "DD-r²SCAN relaxation of the perfect supercell, and band edges in the primitive cell, in our DFT code (144 atoms): 14 s on one H200.", "HISS in our DFT code: both charges' relaxations, the points of both curves, and the searches for lower electronic states (144 atoms): 277 s on one H100.", "HISS relaxation of the perfect supercell, and band edges in the primitive cell, in our DFT code (144 atoms): 24 s on one H200.", "r²SCAN in our DFT code: both charges' relaxations, the points of both curves, and the searches for lower electronic states (144 atoms): 854 s on 32 vCPUs (AMD EPYC 9755).", "r²SCAN relaxation of the perfect supercell, and band edges in the primitive cell, in our DFT code (144 atoms): 10 s on 32 vCPUs (AMD EPYC)."]}